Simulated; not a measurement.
{"formula": "Au14SnAs", "space_group": "Amm2", "property": "relaxed structure and formation energy", "method": {"name": "r²SCAN", "program": "dft", "known_error": "On alloys and other crystals with few anions or none in our tests, it missed measured formation enthalpies by 0.05 eV per atom and volumes by 1.5% on average. Its competing phases and elements may have used any of our builds. Put on one zero, their energies agreed within 0.13 meV per atom in nine of ten, but about one magnetic run in fifty ended in another state."}, "notes": ["A learned potential took the relaxation's first steps, and DFT finished it. No distortion of lower symmetry was looked for, except any that an order of spins or orbitals brings, so the crystal may be unstable against one.", "The values with spin–orbit coupling rest on a further run, with no atom moved. All the others leave it out.", "The hull is built from a list of measured and predicted phases of these elements, in the same method. Most of those were relaxed by a learned potential and then loosely by DFT, which in a few left the potential's cell as it was.", "In our tests the cohesive energies of 22 transition metals missed by 0.4 eV per atom on average, and a compound carries its elements' errors in proportion.", "The states at the Fermi level are averaged over about 0.1 eV.", "A label such as Au1 counts that element's sites, in the structure's order.", "The formation energy is relative to fcc Au, grey Sn and black As (not its usual form).", "Our list of phases has no other structure of this formula, so none was compared.", "r²SCAN puts grey tin, the reference for Sn, about 0.1 eV per atom too far below white tin, the metal (against the real difference in Mehl et al., arXiv:2010.07168). So a metal's formation energy can be about 0.1 eV too high for each Sn atom, as our fit to measured intermetallics also finds, with a wide scatter. That changes its energy above the hull only where elemental Sn is a competing phase."], "structure": {"cell": {"a": 9.607, "b": 5.889, "c": 10.174}, "sites": [["Au", "2a", 0, 0, 0.0001], ["Au", "2a", 0, 0, 0.5009], ["Au", "4c", 0.2482, 0, 0.1661], ["Au", "4c", 0.2497, 0, 0.6671], ["Au", "4d", 0, 0.2498, 0.7495], ["Au", "4e", 0.5, 0.2523, 0.5808], ["Au", "8f", 0.246, 0.2494, 0.9171], ["Sn", "2b", 0.5, 0, 0.3331], ["As", "2b", 0.5, 0, 0.8245]], "relaxed_in": "r²SCAN", "before_relaxation": {"source": "a calculated one from the Alexandria database", "space_group": "Amm2", "cell": {"a": 9.537, "b": 6.078, "c": 10.227}, "sites": [["Au", "2a", 0, 0, 0.0001], ["Au", "2a", 0, 0, 0.5], ["Au", "4c", 0.2482, 0, 0.1704], ["Au", "4c", 0.2506, 0, 0.6718], ["Au", "4d", 0, 0.2486, 0.7497], ["Au", "4e", 0.5, 0.2494, 0.5918], ["Au", "8f", 0.2474, 0.2485, 0.9211], ["Sn", "2b", 0.5, 0, 0.3413], ["As", "2b", 0.5, 0, 0.8454]]}}, "values": {"formation_energy_eV_per_atom": 0.063, "energy_above_hull_meV_per_atom": 84, "cohesive_energy_eV_per_atom": 3.32, "band_gap_eV": 0.0, "states_at_fermi_level_per_eV_per_atom": 0.27, "unenhanced_sommerfeld_coefficient_mJ_per_K2_per_mol_of_atoms": 0.64, "density_g_per_cm3": 17.03, "volume_Å3_per_atom": 17.99, "magnetic_order": "none", "formation_energy_with_spin_orbit_eV_per_atom": 0.068, "band_gap_with_spin_orbit_eV": 0.0, "states_at_fermi_level_with_spin_orbit_per_eV_per_atom": 0.29, "dimensions_of_bonding": 3, "is_polar": true, "nearest_neighbours_Å": {"Au–As": 2.89, "Au–Au": 2.91, "Au–Sn": 2.92}, "neighbours": {"Au1, Au2 and Au5": "12 Au at 2.91 to 2.95 Å [anticuboctahedron]", "Au3": "11 Au at 2.92 to 2.96 Å and 1 Sn at 2.96 Å [cuboctahedron]", "Au4": "1 As at 2.89 Å and 11 Au (9 at 2.94 and 2 at 2.96 Å)", "Au6": "2 As at 2.89 and 2.99 Å, 8 Au at 2.92 to 2.97 Å and 2 Sn at 2.92 and 2.95 Å", "Au7": "10 Au at 2.91 to 2.95 Å, 1 Sn at 2.98 Å and 1 As at 3.00 Å", "Sn": "10 Au at 2.92 to 2.98 Å and 2 As at 2.95 Å", "As": "10 Au (4 at 2.89, 2 at 2.99 and 4 at 3.00 Å) and 2 Sn at 2.95 Å [AsAu₁₀Sn₂ anticuboctahedron]"}, "lowest_mixture_of_other_formulas": [{"formula": "Au", "share_of_atoms": 0.771}, {"formula": "AuSn", "space_group": "P6_3/mmc", "share_of_atoms": 0.125, "formation_energy_eV_per_atom": -0.13, "structure_is_from": "the Materials Project"}, {"formula": "Au2As3", "space_group": "C2/m", "share_of_atoms": 0.104, "formation_energy_eV_per_atom": -0.048, "structure_is_by_analogy": true}], "energy_above_that_mixture_meV_per_atom": 84}, "notes_on_the_results": {"notes": ["No lower state came from starting with parallel spins."]}, "run_times": {"relaxation_and_ground_state": ["The learned potential PET-MAD, first guess at the structure, which DFT may not use (16 atoms): 23 s on 4 vCPUs (Intel Xeon).", "r²SCAN single point, 2 runs (16 atoms): 34 s (120 k-points, light settings) and 42 s (32 k-points, spin-polarised) on 4 vCPUs (Intel Xeon).", "r²SCAN single point, 3 runs (16 atoms): from 22 s (120 k-points, spin-polarised, light settings) to 77 s (864 k-points) on 16 vCPUs (Intel Xeon), summing to 2.2 min.", "r²SCAN relaxation, 2 runs (16 atoms): 40 s (144 k-points, 7 steps) and 2.2 min (864 k-points, 6 steps) on 16 vCPUs (Intel Xeon).", "r²SCAN single point with band energies (16 atoms, 180 k-points, bands at 178 k-points): 66 s on 16 vCPUs (Intel Xeon).", "r²SCAN single point with density of states (16 atoms, 75 k-points, 600-point k-mesh for the density of states): 49 s on 16 vCPUs (Intel Xeon).", "r²SCAN+SOC single point with density of states (16 atoms, 75 k-points, 600-point k-mesh for the density of states): 56 s on 16 vCPUs (AMD EPYC).", "Together these used 2.2 vCPU-hours."]}}